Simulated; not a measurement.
{"formula": "ScZn12", "space_group": "I4/mmm", "property": "shifts of the vibrations at Γ with pressure", "method": {"name": "harmonic modes at Γ, from force constants by perturbation theory in r²SCAN, in cells with 2% less and more volume, with the shape and atoms relaxed", "program": "The DFT code, with our own scripts for the modes and their slopes", "known_error": "In our only test on a metal, Sb, the slope was nearly twice the measured one, while in 14 insulators without moments, half of 62 measured slopes, all under 10 cm⁻¹ per GPa, were met within 0.4."}, "notes": ["A Grüneisen parameter is −d ln ν/d ln V, and a slope is that times the frequency over the bulk modulus, both at zero pressure and 0 K.", "In our tests, two codes' Grüneisen parameters differed by up to 0.15 for lines above 170 cm⁻¹, and mostly by up to 0.4 for those from 90 to 150, and none under 90 was compared. For a line near 90 cm⁻¹ that pressure softens fast, they were −5.9 and −4.4.", "In our tests on 20 non-magnetic metals in r²SCAN, 1.5 times the k-points along each axis changed the highest line's Grüneisen parameter by 3% or less in 18, and by 10 and 14% in the other two.", "The k-points can move a metal's low modes far: in our tests a denser mesh raised one by half in one metal, and made a large imaginary one real in another."], "caution": "Some of these results are doubtful; see the notes after them.", "values": {"highest_mode_slope_cm-1_per_GPa": 5.4, "highest_mode_gruneisen_parameter": 1.9, "least_gruneisen_parameter_of_modes_from_50_cm-1": 1.7, "modes": [{"frequency_cm-1": 61, "symmetry": "A2u", "allowed_in": "infrared", "gruneisen_parameter": 2.0, "slope_cm-1_per_GPa": 1.3, "kinetic_energy_and_motion": "Zn 98%"}, {"frequency_cm-1": 64, "symmetry": "B2u", "allowed_in": "neither Raman nor infrared", "gruneisen_parameter": 4.3, "slope_cm-1_per_GPa": 2.8, "kinetic_energy_and_motion": "Zn 100%"}, {"frequency_cm-1": 72, "symmetry": "B1u", "allowed_in": "neither Raman nor infrared", "gruneisen_parameter": 2.5, "slope_cm-1_per_GPa": 1.9, "kinetic_energy_and_motion": "Zn 100%"}, {"frequency_cm-1": 75, "symmetry": "B1g", "allowed_in": "Raman", "gruneisen_parameter": 1.7, "slope_cm-1_per_GPa": 1.4, "kinetic_energy_and_motion": "Zn 100%"}, {"frequency_cm-1": 81, "symmetry": "Eg", "allowed_in": "Raman", "gruneisen_parameter": 2.5, "slope_cm-1_per_GPa": 2.1, "kinetic_energy_and_motion": "Zn 100%"}, {"frequency_cm-1": 90, "symmetry": "Eu", "allowed_in": "infrared", "gruneisen_parameter": 1.8, "slope_cm-1_per_GPa": 1.7, "kinetic_energy_and_motion": "Zn 99%"}, {"frequency_cm-1": 103, "symmetry": "Eu", "allowed_in": "infrared", "gruneisen_parameter": 2.4, "slope_cm-1_per_GPa": 2.5, "kinetic_energy_and_motion": "Zn 99%"}, {"frequency_cm-1": 104, "symmetry": "B2u", "allowed_in": "neither Raman nor infrared", "gruneisen_parameter": 1.8, "slope_cm-1_per_GPa": 2.0, "kinetic_energy_and_motion": "Zn 100%"}, {"frequency_cm-1": 113, "symmetry": "A2u", "allowed_in": "infrared", "gruneisen_parameter": 2.5, "slope_cm-1_per_GPa": 2.9, "kinetic_energy_and_motion": "Zn 95%"}, {"frequency_cm-1": 139, "symmetry": "Eu", "allowed_in": "infrared", "gruneisen_parameter": 2.0, "slope_cm-1_per_GPa": 2.9, "kinetic_energy_and_motion": "Zn 99%"}, {"frequency_cm-1": 139, "symmetry": "Eg", "allowed_in": "Raman", "gruneisen_parameter": 2.3, "slope_cm-1_per_GPa": 3.3, "kinetic_energy_and_motion": "Zn 100%"}, {"frequency_cm-1": 140, "symmetry": "A1u", "allowed_in": "neither Raman nor infrared", "gruneisen_parameter": 2.1, "slope_cm-1_per_GPa": 3.0, "kinetic_energy_and_motion": "Zn 100%"}, {"frequency_cm-1": 145, "symmetry": "A1g", "allowed_in": "Raman", "gruneisen_parameter": 2.1, "slope_cm-1_per_GPa": 3.2, "kinetic_energy_and_motion": "Zn 100%"}, {"frequency_cm-1": 145, "symmetry": "A2g", "allowed_in": "neither Raman nor infrared", "gruneisen_parameter": 1.9, "slope_cm-1_per_GPa": 2.8, "kinetic_energy_and_motion": "Zn 100%"}, {"frequency_cm-1": 149, "symmetry": "B2g", "allowed_in": "Raman", "gruneisen_parameter": 1.9, "slope_cm-1_per_GPa": 2.9, "kinetic_energy_and_motion": "Zn 100%"}, {"frequency_cm-1": 165, "symmetry": "A2u", "allowed_in": "infrared", "gruneisen_parameter": 2.6, "slope_cm-1_per_GPa": 4.4, "kinetic_energy_and_motion": "Sc 87%"}, {"frequency_cm-1": 166, "symmetry": "B1u", "allowed_in": "neither Raman nor infrared", "gruneisen_parameter": 1.9, "slope_cm-1_per_GPa": 3.2, "kinetic_energy_and_motion": "Zn 100%"}, {"frequency_cm-1": 167, "symmetry": "B1g", "allowed_in": "Raman", "gruneisen_parameter": 1.9, "slope_cm-1_per_GPa": 3.3, "kinetic_energy_and_motion": "Zn 100%"}, {"frequency_cm-1": 169, "symmetry": "Eu", "allowed_in": "infrared", "gruneisen_parameter": 2.0, "slope_cm-1_per_GPa": 3.5, "kinetic_energy_and_motion": "Zn 79%, Sc 21%"}, {"frequency_cm-1": 172, "symmetry": "A1g", "allowed_in": "Raman", "gruneisen_parameter": 1.87, "slope_cm-1_per_GPa": 3.3, "kinetic_energy_and_motion": "Zn 100%"}, {"frequency_cm-1": 178, "symmetry": "A2g", "allowed_in": "neither Raman nor infrared", "gruneisen_parameter": 1.8, "slope_cm-1_per_GPa": 3.3, "kinetic_energy_and_motion": "Zn 100%"}, {"frequency_cm-1": 179, "symmetry": "Eu", "allowed_in": "infrared", "gruneisen_parameter": 2.23, "slope_cm-1_per_GPa": 4.1, "kinetic_energy_and_motion": "Sc 71%, Zn 29%"}, {"frequency_cm-1": 197, "symmetry": "B2u", "allowed_in": "neither Raman nor infrared", "gruneisen_parameter": 1.94, "slope_cm-1_per_GPa": 4.0, "kinetic_energy_and_motion": "Zn 100%"}, {"frequency_cm-1": 211, "symmetry": "A2u", "allowed_in": "infrared", "gruneisen_parameter": 1.86, "slope_cm-1_per_GPa": 4.1, "kinetic_energy_and_motion": "Zn 99%"}, {"frequency_cm-1": 224, "symmetry": "Eu", "allowed_in": "infrared", "gruneisen_parameter": 2.0, "slope_cm-1_per_GPa": 4.6, "kinetic_energy_and_motion": "Zn 100%"}, {"frequency_cm-1": 226, "symmetry": "B2g", "allowed_in": "Raman", "gruneisen_parameter": 1.81, "slope_cm-1_per_GPa": 4.2, "kinetic_energy_and_motion": "Zn 100%"}, {"frequency_cm-1": 276, "symmetry": "Eu", "allowed_in": "infrared", "gruneisen_parameter": 1.9, "slope_cm-1_per_GPa": 5.4, "kinetic_energy_and_motion": "Zn 100%"}], "bulk_modulus_GPa": 97, "percent_change_of_axes_for_1_percent_of_volume": {"a": 0.29, "c": 0.42}}, "structure": {"cell": {"a": 8.656, "c": 5.095}, "sites": [["Sc", "2a", 0, 0, 0], ["Zn", "8f", 0.25, 0.25, 0.25], ["Zn", "8i", 0.3519, 0, 0], ["Zn", "8j", 0.2858, 0.5, 0]], "relaxed_in": "r²SCAN", "starting_structure": "a measured one from the Crystallography Open Database"}, "ground_state": {"method": "r²SCAN", "program": "dft", "energy_above_hull_meV_per_atom": 0, "magnetic_order": "none"}, "notes_on_the_results": {"notes": ["If it's really a metal, free electrons largely hide the infrared lines.", "A separate calculation of its harmonic spectrum, by frozen waves, found no imaginary mode at its own wavevectors."]}, "run_times": {"this_property": ["r²SCAN relaxation in a fixed cell, 7 runs (13 atoms, 500 k-points): from 10 s to 28 s (both of those: 3 steps) on 16 vCPUs, summing to 1.9 min.", "r²SCAN DFPT Γ-point phonons with their ground state, 3 runs (13 atoms, 500 k-points): 18 to 21 min each on 16 vCPUs, summing to 59 min.", "Together these used 16 vCPU-hours."]}}